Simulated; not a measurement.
{"formula": "MgCrRu2", "space_group": "P4/mmm", "property": "plasma frequency and Fermi velocity", "method": {"name": "r²SCAN", "program": "The DFT code and BoltzTraP2 26.3.1", "known_error": "In our tests on 28 metals, its plasma frequencies missed the measured ones by 13% in the median and were mostly too high, most of all in the magnets Fe and FeSn, at 1.7 and 2.6 times the measured."}, "notes": ["BoltzTraP2 interpolated the bands from 432 irreducible k-points. The sums over the Fermi surface are at 300 K, without spin–orbit coupling. The plasma frequency is Drude's, unscreened. All electrons are taken to have one mean free path λ, which isn't calculated. Correlations that make electrons heavier are left out.", "These are the figures of the magnetic order that is given, and can change much with that order.", "The remaining notes are on the crystal's structure and ground state.", "r²SCAN puts the magnetic metals Cr, Fe and Co too low in energy beside many of their compounds, so one that has been made can seem unstable, most of all where that element is among its competing phases.", "r²SCAN can give a metal moments that are too large, or that the real one lacks, and can choose the wrong order."], "caution": "The crystal's structure or ground state is in some doubt; see the notes after the results.", "values": {"plasma_frequency_eV": 4.42, "rms_fermi_velocity_1e5_m_per_s": 3.73, "resistivity_times_mean_free_path_1e-16_ohm_m2": 10.6, "lowest_plasma_frequency_eV": 2.02, "highest_plasma_frequency_eV": 5.22, "resistivity_times_mean_free_path_along_best_axis_1e-16_ohm_m2": 7.57, "resistivity_times_mean_free_path_along_worst_axis_1e-16_ohm_m2": 56.7}, "structure": {"cell": {"a": 2.951, "c": 6.326}, "sites": [["Mg", "1a", 0, 0, 0], ["Cr", "1b", 0, 0, 0.5], ["Ru", "2h", 0.5, 0.5, 0.2746]], "relaxed_in": "r²SCAN", "starting_structure": "a calculated one from the Alexandria database"}, "ground_state": {"method": "r²SCAN", "program": "dft", "energy_above_hull_meV_per_atom": 117, "magnetic_order": "antiferromagnetic", "kind_of_order_is_decided_in_this_method": false}, "notes_on_the_results": {"notes": ["The plasma frequency is 5.22 eV in the ab plane and 2.02 along c, with a root mean square of 4.42. On their own k-mesh, these sums have 0.74 states per eV and atom at the Fermi level.", "The resistivity times λ is 7.57 × 10⁻¹⁶ Ω m² in the ab plane and 56.7 along c, with a harmonic mean of 10.6.", "The remaining notes are on the crystal's structure and ground state.", "The magnetic order is undecided, since the lowest states are too close to rank with confidence."]}, "run_times": {"this_property": ["r²SCAN single point with band energies, 5 runs (8 atoms, 2,048 k-points, spin-polarised): from 21 s (bands at 198 k-points) to 37 s (bands at 320 k-points) on 16 vCPUs (AMD EPYC), summing to 2.3 min.", "BoltzTraP2, band interpolation and Boltzmann transport, 3 runs (8 atoms, 20 bands): from 9 s (84 irreducible k-points) to 23 s (432 irreducible k-points) on 4 vCPUs (Intel Xeon), summing to 42 s.", "Together these used 40 vCPU-minutes."]}}